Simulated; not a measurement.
{"material": "monolayer WSSe (Se side down) on RuAl(110)", "family": "contacts to monolayer semiconductors", "design": {"channel": "Se-down-WSSe", "contact": "RuAl", "face": null}, "system": "monolayer WSSe (Se side down) on RuAl(110)", "channel": "WSSe (Se side down)", "contact": "RuAl", "contact_structure": "B2", "contact_face": "(110)", "method": "One unstrained sheet on a slab of the contact, relaxed in r²SCAN+rVV10 by our DFT code, with 0.1 eV of Gaussian smearing, from a structure that the learned potential PET-MAD had chosen and relaxed. The free sheet's HSE06 band edges, with spin–orbit shifts from r²SCAN in VASP, are placed by the electrostatic potential at the sheet's innermost atoms. The values are the cells' weighted mean.", "check_against_measurements": {"summary": "Against published spectra of 18 monolayers on clean conductors (such as those of Bruix et al.), hole barriers were 0.20 eV off (root mean square, and 0.64 at worst), and the change from one channel to another 0.13 eV off, while three monolayer transistors' electron barriers (Xing et al. and Liu et al.) were 0.16 to 0.63 eV under the calculated ones. The change from one contact to another is much less sure: in those spectra it was 0.23 eV off, no better than predicting no change (0.20), and in devices, mostly of thicker flakes that were calculated as one sheet, it was 0.34 eV off against 0.42, a gain that rests on one laboratory's series, with only 5 of 14 large calculated changes measured at half their size or more. One more measured contact gave no result, as its relaxation didn't settle. A later comparison, with one spectrum each of MoSSe, WSSe, PtTe₂, phosphorene, arsenene and PbI₂ (such as that of Sakano et al.), was worse: their hole barriers were 0.38 eV off (0.73 for phosphorene), and a change of channel 0.41 eV, against 0.73 for predicting none. Beyond those, only the dichalcogenides of Mo and W, PtSe₂, InSe and GaSe were compared. The other properties, the metallic compounds and most of the other contacts weren't.", "properties": {"electron barrier": {"bar": "missed, with an error of 0.23 eV in a change of contact in spectra, against 0.20 for predicting no change, though it met the bar in devices and, over all the spectra, for a change of channel", "least_change_taken_as_resolved": "0.45 eV"}, "hole barrier": {"bar": "missed, with an error of 0.23 eV in a change of contact in spectra, against 0.20 for predicting no change, though it met the bar in devices and, over all the spectra, for a change of channel", "least_change_taken_as_resolved": "0.45 eV"}}, "failed": {"a barrier's change between two contacts, against spectra": "an error in a change of 0.23 eV, against a bar of 0.40 and 0.20 for predicting no change, though it beat that against devices"}}, "limits": "This is an ideal, clean and static contact to an undoped sheet, unlike a metal that is evaporated straight onto one. The free sheet's edges are moved rigidly, which leaves out the contact's screening of the gap and the mixing of their states. Barriers read from transistors can be far lower. Only pure Fe, Co and Ni have spin, and no charge density wave is looked for. The sheet can shift one thin slab's work function by up to about 0.3 eV.", "notes": ["its edges are moved with the potential at its middle, so once carriers enter a band that lies on one side, the barriers can be off by about 0.3 eV"], "caution": "Some of these results are doubtful; see the notes after them.", "definitions": "The electron barrier is the sheet's conduction edge less the Fermi level, and the hole barrier the Fermi level less its valence edge. The spacing is between the two facing planes of atoms. The work of separation parts the two without letting either relax.", "free_sheet": {"structure": "Janus 2H", "lattice_A": [3.233, 3.233], "ionisation_energy_eV": 5.216, "electron_affinity_eV": 3.286}, "values": {"electron_barrier_eV": 0.982, "hole_barrier_eV": 0.948, "work_function_of_slab_underside_eV": 4.835, "vacuum_level_change_on_adding_sheet_eV": 0.116, "rigid_work_of_separation_J_per_m2": 1.065, "spacing_between_outer_planes_A": 2.578}, "cells": [{"contact_thickness": "5 planes", "contact_strains": [0.0293, -0.0347], "area_A2": 99.57, "weight": 0.5, "values": {"electron_barrier_eV": 1.0, "hole_barrier_eV": 0.93, "work_function_of_slab_underside_eV": 4.839, "vacuum_level_change_on_adding_sheet_eV": 0.128, "rigid_work_of_separation_J_per_m2": 1.078, "spacing_between_outer_planes_A": 2.578}, "largest_force_eV_per_A": 0.027, "structure_from_learned_potential": {"cell_A": [[-1.616, 8.4, 0.0], [-11.315, -2.8, 0.0], [0.0, 0.0, 28.291]], "symbols": ["W", "S", "Se", "W", "S", "Se", "W", "S", "Se", "W", "S", "Se", "W", "S", "Se", "W", "S", "Se", "W", "S", "Se", "W", "S", "Se", "W", "S", "Se", "W", "S", "Se", "W", "S", "Se", "Ru", "Ru", "Ru", "Ru", "Ru", "Ru", "Ru", "Ru", "Al", "Al", "Al", "Al", "Al", "Al", "Al", "Al", "Ru", "Ru", "Ru", "Ru", "Ru", "Ru", "Ru", "Ru", "Al", "Al", "Al", "Al", "Al", "Al", "Al", "Al", "Ru", "Ru", "Ru", "Ru", "Ru", "Ru", "Ru", "Ru", "Al", "Al", "Al", "Al", "Al", "Al", "Al", "Al", "Ru", "Ru", "Ru", "Ru", "Ru", "Ru", "Ru", "Ru", "Al", "Al", "Al", "Al", "Al", "Al", "Al", "Al", "Ru", "Ru", "Ru", "Ru", "Ru", "Ru", "Ru", "Ru", "Al", "Al", "Al", "Al", "Al", "Al", "Al", "Al"], "positions_A": [[-15.749, 4.389, 19.731], [-15.727, 6.273, 21.233], [-15.722, 6.221, 17.99], [-17.326, 7.189, 19.683], [-17.344, 9.043, 21.228], [-17.244, 9.063, 17.959], [-12.499, 4.412, 19.765], [-12.503, 6.302, 21.24], [-12.543, 6.214, 17.959], [-14.106, 7.209, 19.686], [-14.085, 9.052, 21.265], [-14.064, 9.131, 17.979], [-15.694, 9.984, 19.746], [-15.744, 11.864, 21.291], [-15.719, 11.852, 18.105], [-9.234, 4.42, 19.678], [-9.296, 6.28, 21.205], [-9.344, 6.28, 17.935], [-10.92, 7.217, 19.667], [-10.85, 9.069, 21.237], [-10.894, 9.152, 17.985], [-12.477, 10.018, 19.75], [-12.45, 11.9, 21.269], [-12.496, 11.877, 18.08], [-5.995, 4.396, 19.667], [-6.064, 6.248, 21.222], [-6.054, 6.278, 17.961], [-7.683, 7.182, 19.676], [-7.642, 9.052, 21.215], [-7.644, 9.062, 17.989], [-9.245, 10.01, 19.691], [-9.226, 11.876, 21.202], [-9.186, 11.843, 17.928], [-0.877, 4.115, 15.554], [0.07, 0.086, 15.542], [-3.752, 3.471, 15.558], [-2.784, -0.628, 15.492], [-6.591, 2.789, 15.527], [-5.535, -1.369, 15.52], [-9.342, 2.004, 15.52], [-8.358, -2.086, 15.535], [-11.128, 3.857, 15.381], [-10.295, -0.376, 15.339], [-2.613, 5.938, 15.383], [-1.83, 1.77, 15.339], [-5.441, 5.224, 15.32], [-4.658, 1.097, 15.323], [-8.294, 4.562, 15.314], [-7.471, 0.319, 15.324], [-1.212, 6.3, 13.318], [-0.404, 2.1, 13.318], [-4.041, 5.6, 13.318], [-3.233, 1.4, 13.318], [-6.87, 4.9, 13.318], [-6.062, 0.7, 13.318], [-9.699, 4.2, 13.318], [-8.891, 0.0, 13.318], [-9.901, -2.45, 13.361], [-10.709, 1.75, 13.361], [-1.414, -0.35, 13.361], [-2.223, 3.85, 13.361], [-4.243, -1.05, 13.361], [-5.052, 3.15, 13.361], [-7.072, -1.75, 13.361], [-7.88, 2.45, 13.361], [0.0, 0.0, 11.22], [-0.808, 4.2, 11.22], [-2.829, -0.7, 11.22], [-3.637, 3.5, 11.22], [-5.658, -1.4, 11.22], [-6.466, 2.8, 11.22], [-8.487, -2.1, 11.22], [-9.295, 2.1, 11.22], [-10.305, -0.35, 11.209], [-11.113, 3.85, 11.209], [-1.819, 1.75, 11.209], [-2.627, 5.95, 11.209], [-4.647, 1.05, 11.209], [-5.456, 5.25, 11.209], [-7.476, 0.35, 11.209], [-8.284, 4.55, 11.209], [-0.404, 2.1, 9.104], [-1.212, 6.3, 9.104], [-3.233, 1.4, 9.104], [-4.041, 5.6, 9.104], [-6.062, 0.7, 9.104], [-6.87, 4.9, 9.104], [-8.891, 0.0, 9.104], [-9.699, 4.2, 9.104], [-10.709, 1.75, 9.093], [-9.901, -2.45, 9.093], [-2.223, 3.85, 9.093], [-1.414, -0.35, 9.093], [-5.052, 3.15, 9.093], [-4.243, -1.05, 9.093], [-7.88, 2.45, 9.093], [-7.072, -1.75, 9.093], [-0.808, 4.2, 7.0], [0.0, 0.0, 7.0], [-3.637, 3.5, 7.0], [-2.829, -0.7, 7.0], [-6.466, 2.8, 7.0], [-5.658, -1.4, 7.0], [-9.295, 2.1, 7.0], [-8.487, -2.1, 7.0], [-11.113, 3.85, 7.003], [-10.305, -0.35, 7.003], [-2.627, 5.95, 7.003], [-1.819, 1.75, 7.003], [-5.456, 5.25, 7.003], [-4.647, 1.05, 7.003], [-8.284, 4.55, 7.003], [-7.476, 0.35, 7.003]]}, "structure_after_dft": {"cell_A": [[-1.616, 8.4, 0.0], [-11.315, -2.8, 0.0], [0.0, 0.0, 28.291]], "symbols": ["W", "S", "Se", "W", "S", "Se", "W", "S", "Se", "W", "S", "Se", "W", "S", "Se", "W", "S", "Se", "W", "S", "Se", "W", "S", "Se", "W", "S", "Se", "W", "S", "Se", "W", "S", "Se", "Ru", "Ru", "Ru", "Ru", "Ru", "Ru", "Ru", "Ru", "Al", "Al", "Al", "Al", "Al", "Al", "Al", "Al", "Ru", "Ru", "Ru", "Ru", "Ru", "Ru", "Ru", "Ru", "Al", "Al", "Al", "Al", "Al", "Al", "Al", "Al", "Ru", "Ru", "Ru", "Ru", "Ru", "Ru", "Ru", "Ru", "Al", "Al", "Al", "Al", "Al", "Al", "Al", "Al", "Ru", "Ru", "Ru", "Ru", "Ru", "Ru", "Ru", "Ru", "Al", "Al", "Al", "Al", "Al", "Al", "Al", "Al", "Ru", "Ru", "Ru", "Ru", "Ru", "Ru", "Ru", "Ru", "Al", "Al", "Al", "Al", "Al", "Al", "Al", "Al"], "positions_A": [[-15.761, 4.372, 19.734], [-15.737, 6.256, 21.224], [-15.75, 6.18, 17.976], [-17.345, 7.173, 19.69], [-17.356, 9.038, 21.219], [-17.258, 9.062, 17.969], [-12.51, 4.397, 19.767], [-12.533, 6.294, 21.227], [-12.564, 6.207, 17.962], [-14.137, 7.194, 19.669], [-14.104, 9.033, 21.257], [-14.071, 9.14, 17.994], [-15.706, 9.99, 19.758], [-15.755, 11.862, 21.294], [-15.725, 11.834, 18.098], [-9.258, 4.4, 19.701], [-9.323, 6.274, 21.207], [-9.37, 6.269, 17.955], [-10.941, 7.221, 19.677], [-10.866, 9.056, 21.264], [-10.905, 9.166, 18.013], [-12.484, 10.021, 19.778], [-12.473, 11.9, 21.288], [-12.504, 11.86, 18.082], [-6.02, 4.395, 19.682], [-6.081, 6.246, 21.231], [-6.092, 6.27, 17.985], [-7.7, 7.184, 19.698], [-7.64, 9.045, 21.244], [-7.68, 9.06, 18.023], [-9.257, 10.004, 19.742], [-9.243, 11.882, 21.228], [-9.203, 11.822, 17.954], [-0.876, 4.144, 15.546], [0.073, 0.068, 15.531], [-3.744, 3.474, 15.548], [-2.79, -0.587, 15.518], [-6.565, 2.787, 15.521], [-5.534, -1.388, 15.504], [-9.322, 2.018, 15.506], [-8.373, -2.094, 15.542], [-11.117, 3.823, 15.359], [-10.302, -0.364, 15.321], [-2.627, 5.966, 15.364], [-1.816, 1.79, 15.316], [-5.442, 5.23, 15.294], [-4.661, 1.095, 15.297], [-8.292, 4.546, 15.299], [-7.468, 0.311, 15.306], [-1.212, 6.3, 13.298], [-0.404, 2.1, 13.298], [-4.041, 5.6, 13.298], [-3.233, 1.4, 13.298], [-6.87, 4.9, 13.298], [-6.062, 0.7, 13.298], [-9.699, 4.2, 13.298], [-8.891, 0.0, 13.298], [-9.901, -2.45, 13.377], [-10.709, 1.75, 13.377], [-1.414, -0.35, 13.377], [-2.223, 3.85, 13.377], [-4.243, -1.05, 13.377], [-5.052, 3.15, 13.377], [-7.072, -1.75, 13.377], [-7.88, 2.45, 13.377], [0.0, 0.0, 11.244], [-0.808, 4.2, 11.244], [-2.829, -0.7, 11.244], [-3.637, 3.5, 11.244], [-5.658, -1.4, 11.244], [-6.466, 2.8, 11.244], [-8.487, -2.1, 11.244], [-9.295, 2.1, 11.244], [-10.305, -0.35, 11.202], [-11.113, 3.85, 11.202], [-1.819, 1.75, 11.202], [-2.627, 5.95, 11.202], [-4.647, 1.05, 11.202], [-5.456, 5.25, 11.202], [-7.476, 0.35, 11.202], [-8.284, 4.55, 11.202], [-0.404, 2.1, 9.112], [-1.212, 6.3, 9.112], [-3.233, 1.4, 9.112], [-4.041, 5.6, 9.112], [-6.062, 0.7, 9.112], [-6.87, 4.9, 9.112], [-8.891, 0.0, 9.112], [-9.699, 4.2, 9.112], [-10.709, 1.75, 9.142], [-9.901, -2.45, 9.142], [-2.223, 3.85, 9.142], [-1.414, -0.35, 9.142], [-5.052, 3.15, 9.142], [-4.243, -1.05, 9.142], [-7.88, 2.45, 9.142], [-7.072, -1.75, 9.142], [-0.808, 4.2, 7.027], [0.0, 0.0, 7.027], [-3.637, 3.5, 7.027], [-2.829, -0.7, 7.027], [-6.466, 2.8, 7.027], [-5.658, -1.4, 7.027], [-9.295, 2.1, 7.027], [-8.487, -2.1, 7.027], [-11.113, 3.85, 7.017], [-10.305, -0.35, 7.017], [-2.627, 5.95, 7.017], [-1.819, 1.75, 7.017], [-5.456, 5.25, 7.017], [-4.647, 1.05, 7.017], [-8.284, 4.55, 7.017], [-7.476, 0.35, 7.017]]}}, {"contact_thickness": "6 planes", "contact_strains": [0.0293, -0.0347], "area_A2": 99.57, "weight": 0.5, "values": {"electron_barrier_eV": 0.965, "hole_barrier_eV": 0.965, "work_function_of_slab_underside_eV": 4.832, "vacuum_level_change_on_adding_sheet_eV": 0.103, "rigid_work_of_separation_J_per_m2": 1.053, "spacing_between_outer_planes_A": 2.579}, "largest_force_eV_per_A": 0.021, "structure_from_learned_potential": {"cell_A": [[-1.616, 8.4, 0.0], [-11.315, -2.8, 0.0], [0.0, 0.0, 30.408]], "symbols": ["W", "S", "Se", "W", "S", "Se", "W", "S", "Se", "W", "S", "Se", "W", "S", "Se", "W", "S", "Se", "W", "S", "Se", "W", "S", "Se", "W", "S", "Se", "W", "S", "Se", "W", "S", "Se", "Ru", "Ru", "Ru", "Ru", "Ru", "Ru", "Ru", "Ru", "Al", "Al", "Al", "Al", "Al", "Al", "Al", "Al", "Ru", "Ru", "Ru", "Ru", "Ru", "Ru", "Ru", "Ru", "Al", "Al", "Al", "Al", "Al", "Al", "Al", "Al", "Ru", "Ru", "Ru", "Ru", "Ru", "Ru", "Ru", "Ru", "Al", "Al", "Al", "Al", "Al", "Al", "Al", "Al", "Ru", "Ru", "Ru", "Ru", "Ru", "Ru", "Ru", "Ru", "Al", "Al", "Al", "Al", "Al", "Al", "Al", "Al", "Ru", "Ru", "Ru", "Ru", "Ru", "Ru", "Ru", "Ru", "Al", "Al", "Al", "Al", "Al", "Al", "Al", "Al", "Ru", "Ru", "Ru", "Ru", "Ru", "Ru", "Ru", "Ru", "Al", "Al", "Al", "Al", "Al", "Al", "Al", "Al"], "positions_A": [[-10.084, 0.208, 21.803], [-10.099, 2.063, 23.347], [-10.002, 2.082, 20.077], [-11.682, 3.018, 21.788], [-11.749, 4.868, 23.342], [-11.749, 4.898, 20.072], [-6.862, 0.228, 21.802], [-6.846, 2.068, 23.386], [-6.816, 2.149, 20.098], [-8.451, 3.002, 21.862], [-8.504, 4.882, 23.408], [-8.474, 4.871, 20.219], [-10.123, 5.807, 21.844], [-10.098, 7.688, 23.351], [-10.095, 7.641, 20.104], [-3.675, 0.236, 21.795], [-3.608, 2.084, 23.366], [-3.648, 2.171, 20.112], [-5.233, 3.036, 21.873], [-5.211, 4.918, 23.397], [-5.251, 4.894, 20.206], [-6.872, 5.829, 21.883], [-6.879, 7.72, 23.361], [-6.911, 7.63, 20.077], [-0.44, 0.199, 21.803], [-0.395, 2.07, 23.341], [-0.405, 2.084, 20.116], [-2.003, 3.029, 21.823], [-1.979, 4.9, 23.331], [-1.947, 4.861, 20.057], [-3.607, 5.839, 21.809], [-3.667, 7.699, 23.331], [-3.716, 7.694, 20.057], [-0.93, 4.185, 17.652], [0.126, 0.025, 17.65], [-3.682, 3.404, 17.65], [-2.703, -0.684, 17.664], [-6.54, 2.718, 17.678], [-5.591, -1.31, 17.666], [-9.41, 2.071, 17.68], [-8.442, -2.027, 17.618], [-11.098, 3.826, 17.438], [-10.316, -0.306, 17.443], [-2.638, 5.964, 17.437], [-1.812, 1.715, 17.446], [-5.469, 5.254, 17.503], [-4.639, 1.027, 17.46], [-8.268, 4.544, 17.502], [-7.487, 0.371, 17.458], [-1.212, 6.3, 15.439], [-0.404, 2.1, 15.439], [-4.041, 5.6, 15.439], [-3.233, 1.4, 15.439], [-6.87, 4.9, 15.439], [-6.062, 0.7, 15.439], [-9.699, 4.2, 15.439], [-8.891, 0.0, 15.439], [-9.901, -2.45, 15.492], [-10.709, 1.75, 15.492], [-1.414, -0.35, 15.492], [-2.223, 3.85, 15.492], [-4.243, -1.05, 15.492], [-5.052, 3.15, 15.492], [-7.072, -1.75, 15.492], [-7.88, 2.45, 15.492], [0.0, 0.0, 13.357], [-0.808, 4.2, 13.357], [-2.829, -0.7, 13.357], [-3.637, 3.5, 13.357], [-5.658, -1.4, 13.357], [-6.466, 2.8, 13.357], [-8.487, -2.1, 13.357], [-9.295, 2.1, 13.357], [-10.305, -0.35, 13.32], [-11.113, 3.85, 13.32], [-1.819, 1.75, 13.32], [-2.627, 5.95, 13.32], [-4.647, 1.05, 13.32], [-5.456, 5.25, 13.32], [-7.476, 0.35, 13.32], [-8.284, 4.55, 13.32], [-0.404, 2.1, 11.205], [-1.212, 6.3, 11.205], [-3.233, 1.4, 11.205], [-4.041, 5.6, 11.205], [-6.062, 0.7, 11.205], [-6.87, 4.9, 11.205], [-8.891, 0.0, 11.205], [-9.699, 4.2, 11.205], [-10.709, 1.75, 11.24], [-9.901, -2.45, 11.24], [-2.223, 3.85, 11.24], [-1.414, -0.35, 11.24], [-5.052, 3.15, 11.24], [-4.243, -1.05, 11.24], [-7.88, 2.45, 11.24], [-7.072, -1.75, 11.24], [-0.808, 4.2, 9.122], [0.0, 0.0, 9.122], [-3.637, 3.5, 9.122], [-2.829, -0.7, 9.122], [-6.466, 2.8, 9.122], [-5.658, -1.4, 9.122], [-9.295, 2.1, 9.122], [-8.487, -2.1, 9.122], [-11.113, 3.85, 9.087], [-10.305, -0.35, 9.087], [-2.627, 5.95, 9.087], [-1.819, 1.75, 9.087], [-5.456, 5.25, 9.087], [-4.647, 1.05, 9.087], [-8.284, 4.55, 9.087], [-7.476, 0.35, 9.087], [-1.212, 6.3, 7.0], [-0.404, 2.1, 7.0], [-4.041, 5.6, 7.0], [-3.233, 1.4, 7.0], [-6.87, 4.9, 7.0], [-6.062, 0.7, 7.0], [-9.699, 4.2, 7.0], [-8.891, 0.0, 7.0], [-9.901, -2.45, 7.016], [-10.709, 1.75, 7.016], [-1.414, -0.35, 7.016], [-2.223, 3.85, 7.016], [-4.243, -1.05, 7.016], [-5.052, 3.15, 7.016], [-7.072, -1.75, 7.016], [-7.88, 2.45, 7.016]]}, "structure_after_dft": {"cell_A": [[-1.616, 8.4, 0.0], [-11.315, -2.8, 0.0], [0.0, 0.0, 30.408]], "symbols": ["W", "S", "Se", "W", "S", "Se", "W", "S", "Se", "W", "S", "Se", "W", "S", "Se", "W", "S", "Se", "W", "S", "Se", "W", "S", "Se", "W", "S", "Se", "W", "S", "Se", "W", "S", "Se", "Ru", "Ru", "Ru", "Ru", "Ru", "Ru", "Ru", "Ru", "Al", "Al", "Al", "Al", "Al", "Al", "Al", "Al", "Ru", "Ru", "Ru", "Ru", "Ru", "Ru", "Ru", "Ru", "Al", "Al", "Al", "Al", "Al", "Al", "Al", "Al", "Ru", "Ru", "Ru", "Ru", "Ru", "Ru", "Ru", "Ru", "Al", "Al", "Al", "Al", "Al", "Al", "Al", "Al", "Ru", "Ru", "Ru", "Ru", "Ru", "Ru", "Ru", "Ru", "Al", "Al", "Al", "Al", "Al", "Al", "Al", "Al", "Ru", "Ru", "Ru", "Ru", "Ru", "Ru", "Ru", "Ru", "Al", "Al", "Al", "Al", "Al", "Al", "Al", "Al", "Ru", "Ru", "Ru", "Ru", "Ru", "Ru", "Ru", "Ru", "Al", "Al", "Al", "Al", "Al", "Al", "Al", "Al"], "positions_A": [[-10.105, 0.185, 21.802], [-10.117, 2.051, 23.326], [-10.017, 2.071, 20.075], [-11.715, 3.006, 21.788], [-11.773, 4.855, 23.341], [-11.792, 4.886, 20.094], [-6.896, 0.206, 21.782], [-6.867, 2.046, 23.366], [-6.829, 2.151, 20.101], [-8.467, 3.002, 21.864], [-8.518, 4.872, 23.402], [-8.487, 4.848, 20.207], [-10.14, 5.783, 21.844], [-10.114, 7.666, 23.335], [-10.125, 7.591, 20.088], [-3.702, 0.232, 21.79], [-3.63, 2.069, 23.377], [-3.666, 2.176, 20.123], [-5.246, 3.032, 21.887], [-5.237, 4.911, 23.4], [-5.267, 4.876, 20.198], [-6.89, 5.81, 21.879], [-6.911, 7.705, 23.34], [-6.939, 7.619, 20.073], [-0.463, 0.197, 21.814], [-0.402, 2.059, 23.357], [-0.444, 2.07, 20.142], [-2.022, 3.016, 21.854], [-2.004, 4.894, 23.339], [-1.969, 4.832, 20.064], [-3.636, 5.814, 21.816], [-3.702, 7.686, 23.323], [-3.748, 7.683, 20.067], [-0.908, 4.186, 17.607], [0.126, 0.006, 17.599], [-3.667, 3.42, 17.605], [-2.716, -0.695, 17.645], [-6.536, 2.745, 17.648], [-5.593, -1.334, 17.641], [-9.41, 2.073, 17.653], [-8.448, -1.991, 17.61], [-11.099, 3.83, 17.414], [-10.322, -0.309, 17.417], [-2.636, 5.949, 17.419], [-1.809, 1.707, 17.428], [-5.461, 5.228, 17.484], [-4.643, 1.031, 17.44], [-8.285, 4.56, 17.487], [-7.477, 0.393, 17.433], [-1.212, 6.3, 15.421], [-0.404, 2.1, 15.421], [-4.041, 5.6, 15.421], [-3.233, 1.4, 15.421], [-6.87, 4.9, 15.421], [-6.062, 0.7, 15.421], [-9.699, 4.2, 15.421], [-8.891, 0.0, 15.421], [-9.901, -2.45, 15.472], [-10.709, 1.75, 15.472], [-1.414, -0.35, 15.472], [-2.223, 3.85, 15.472], [-4.243, -1.05, 15.472], [-5.052, 3.15, 15.472], [-7.072, -1.75, 15.472], [-7.88, 2.45, 15.472], [0.0, 0.0, 13.343], [-0.808, 4.2, 13.343], [-2.829, -0.7, 13.343], [-3.637, 3.5, 13.343], [-5.658, -1.4, 13.343], [-6.466, 2.8, 13.343], [-8.487, -2.1, 13.343], [-9.295, 2.1, 13.343], [-10.305, -0.35, 13.328], [-11.113, 3.85, 13.328], [-1.819, 1.75, 13.328], [-2.627, 5.95, 13.328], [-4.647, 1.05, 13.328], [-5.456, 5.25, 13.328], [-7.476, 0.35, 13.328], [-8.284, 4.55, 13.328], [-0.404, 2.1, 11.221], [-1.212, 6.3, 11.221], [-3.233, 1.4, 11.221], [-4.041, 5.6, 11.221], [-6.062, 0.7, 11.221], [-6.87, 4.9, 11.221], [-8.891, 0.0, 11.221], [-9.699, 4.2, 11.221], [-10.709, 1.75, 11.227], [-9.901, -2.45, 11.227], [-2.223, 3.85, 11.227], [-1.414, -0.35, 11.227], [-5.052, 3.15, 11.227], [-4.243, -1.05, 11.227], [-7.88, 2.45, 11.227], [-7.072, -1.75, 11.227], [-0.808, 4.2, 9.124], [0.0, 0.0, 9.124], [-3.637, 3.5, 9.124], [-2.829, -0.7, 9.124], [-6.466, 2.8, 9.124], [-5.658, -1.4, 9.124], [-9.295, 2.1, 9.124], [-8.487, -2.1, 9.124], [-11.113, 3.85, 9.121], [-10.305, -0.35, 9.121], [-2.627, 5.95, 9.121], [-1.819, 1.75, 9.121], [-5.456, 5.25, 9.121], [-4.647, 1.05, 9.121], [-8.284, 4.55, 9.121], [-7.476, 0.35, 9.121], [-1.212, 6.3, 7.02], [-0.404, 2.1, 7.02], [-4.041, 5.6, 7.02], [-3.233, 1.4, 7.02], [-6.87, 4.9, 7.02], [-6.062, 0.7, 7.02], [-9.699, 4.2, 7.02], [-8.891, 0.0, 7.02], [-9.901, -2.45, 7.025], [-10.709, 1.75, 7.025], [-1.414, -0.35, 7.025], [-2.223, 3.85, 7.025], [-4.243, -1.05, 7.025], [-5.052, 3.15, 7.025], [-7.072, -1.75, 7.025], [-7.88, 2.45, 7.025]]}}], "notes_on_the_results": {"notes": ["the sheet is polar, so its ionisation energy and affinity are those of the side that faces the contact; on the free sheet's far side the vacuum level differs from that side's by +0.71 eV, in r²SCAN", "the sheet is chemically bound, by over 1 J/m², so mixed states may lie in its gap, and the barriers only say where the free sheet's edges would lie"]}, "run_times": ["starting structure from the learned potential PET-MAD, 2 runs (113 to 129 atoms): 47 to 134 s each on 16 vCPUs (AMD EPYC).", "r²SCAN+rVV10 relaxation in our DFT code, 2 runs (113 to 129 atoms): 289 to 497 s each on 60 vCPUs (AMD EPYC).", "r²SCAN+rVV10 single point in our DFT code, 2 runs (113 to 129 atoms): 192 to 285 s each on 60 vCPUs (AMD EPYC).", "r²SCAN+rVV10 single points on the whole and its two parts in our DFT code, 2 runs (113 to 129 atoms): 164 to 270 s each on 60 vCPUs (AMD EPYC)."]}